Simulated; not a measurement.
{"formula": "Mg2Rh5PdB2", "space_group": "P4/mbm", "property": "electric field gradients and quadrupole couplings", "method": {"name": "r²SCAN", "program": "our DFT code", "known_error": "In our tests on 74 crystals, 83 quadrupole couplings of various elements lay typically 10% from the measured ones, and within 25% four times in five, though small ones can be far off."}, "notes": ["The gradients are for atoms at rest. Vzz is the tensor's principal value of largest size. A coupling is the size of eQVzz/h, for the isotope's tabulated quadrupole moment Q (Stone, IAEA, INDC(NDS)-0833, 2021). A site's number counts its element's sites in the structure's order.", "The gradient at Pd is what is left of large parts that cancel. In our repeats of gradients over 0.3 × 10²¹ V/m² that passed our other checks, our DFT code's and VASP's sizes differed by over a quarter at 3 of 36 sites of Pd and 12 of 55 of Pt."], "caution": "Some of these results are doubtful; see the notes after them.", "structure": {"cell": {"a": 9.532, "c": 2.888}, "sites": [["Mg", "4g", 0.1778, 0.6778, 0], ["Rh", "2c", 0, 0.5, 0.5], ["Rh", "8j", 0.0707, 0.2242, 0.5], ["Pd", "2a", 0, 0, 0], ["B", "4g", 0.3759, 0.8759, 0]], "relaxed_in": "r²SCAN", "starting_structure": "a calculated one from the Alexandria database"}, "values": {"sites": {"Mg": {"Vzz_1e21_V_per_m2": -0.35, "asymmetry": 0.09, "isotope": "25Mg", "quadrupole_coupling_size_MHz": 1.68, "highest_NQR_line_MHz": 0.503}, "Rh1": {"Vzz_1e21_V_per_m2": -4.22, "asymmetry": 0.22}, "Rh2": {"Vzz_1e21_V_per_m2": 1.85, "asymmetry": 0.73}, "Pd": {"Vzz_1e21_V_per_m2": 3.74, "asymmetry": 0.0, "isotope": "105Pd", "quadrupole_coupling_size_MHz": 59.6, "highest_NQR_line_MHz": 17.9}, "B": {"Vzz_1e21_V_per_m2": 0.52, "asymmetry": 0.42, "Vzz_axis": "at right angles to c", "isotope": "11B", "quadrupole_coupling_size_MHz": 0.509, "highest_NQR_line_MHz": 0.262}}}, "ground_state": {"method": "r²SCAN", "program": "our DFT code", "energy_above_hull_meV_per_atom": 33, "magnetic_order": "none"}, "notes_on_the_results": {"notes": ["By Löwdin's projections, B's p orbital along the axis of Vzz holds 0.86 electrons, and the two across it 0.86 each on average. These counts move charge from anions to cations, so they compare only between sites with like neighbours, and to about 0.03 electron. In our tests an imbalance of under 0.2 electron followed the gradient poorly.", "At Mg, Rh1, Rh2 and Pd, a coarser mesh of k-points may change the gradient by up to a quarter, or by 0.04 × 10²¹ V/m² where it is small."]}, "run_times": {"this_property": ["Our DFT code, r²SCAN single point with electric field gradients, 2 runs (20 atoms): 12 s (324 k-points) and 15 s (700 k-points) on 16 vCPUs (AMD EPYC).", "Our DFT code, r²SCAN single point (20 atoms, 324 k-points): 19 s on 16 vCPUs (AMD EPYC).", "Together these used 12 vCPU-minutes."]}}